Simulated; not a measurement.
{"formula": "Zn2In2O5", "space_group": "P6_3/mmc", "property": "infrared spectrum", "method": {"name": "r²SCAN, from the harmonic vibrations at Γ and the Born charges", "program": "dft", "known_error": "In our tests of r²SCAN on 200 measured infrared and Raman lines of 41 crystals, half of the frequencies were within 1.6% and nine in ten within 7%, soft ones worst, but no intensity was compared with a measurement."}, "notes": ["By symmetry, the optical modes are 3A1g + 3E1g + 5E2g, seen in Raman spectra alone; 5A2u + 5E1u, seen in infrared spectra alone; and 5B1g + 4B2u + 4E2u, seen in neither.", "Only a few kinds of bond are examined in naming a mode's motion, so it may also stretch others.", "The lines are at their harmonic, transverse frequencies. Stability away from Γ wasn't calculated. Intensities are areas, averaged over directions and for a mole of the formula as it's written. A relative one has the largest as 100, and is null where symmetry forbids the line. Brackets give the direction of the field that is absorbed. Only the main shares of the kinetic energy are given.", "The remaining notes are on the crystal's structure and ground state.", "The gap of an oxide of Zn, Cd, In or tetravalent Sn in r²SCAN is often half the real one."], "structure": {"cell": {"a": 3.43, "c": 22.791}, "sites": [["Zn", "4f", "1/3", "2/3", 0.6307], ["In", "2a", 0, 0, 0], ["In", "2c", "1/3", "2/3", 0.25], ["O", "2d", "1/3", "2/3", 0.75], ["O", "4f", "1/3", "2/3", 0.1544], ["O", "4f", "1/3", "2/3", 0.5449]], "relaxed_in": "r²SCAN", "starting_structure": "a calculated one from the Materials Project"}, "values": {"infrared_active_lines": 10, "strongest_line_cm-1": 307, "its_intensity_km_per_mol": 2546, "total_intensity_km_per_mol": 5116, "highest_polar_longitudinal_frequency_cm-1": 730, "lines": [{"frequency_cm-1": 35, "symmetry": "E2g", "relative_intensity": null, "raman_active": true, "kinetic_energy": "In 47%, Zn 38%, O 15%"}, {"frequency_cm-1": 41, "symmetry": "E2u", "relative_intensity": null, "raman_active": false, "kinetic_energy": "In 69%, O 19%"}, {"frequency_cm-1": 59, "symmetry": "E1u (⊥ c)", "relative_intensity": 0, "raman_active": false, "kinetic_energy": "In 78%"}, {"frequency_cm-1": 81, "symmetry": "E1g", "relative_intensity": null, "raman_active": true, "kinetic_energy": "Zn 88%"}, {"frequency_cm-1": 83, "symmetry": "B2u", "relative_intensity": null, "raman_active": false, "kinetic_energy": "In 54%, Zn 33%"}, {"frequency_cm-1": 86, "symmetry": "E2u", "relative_intensity": null, "raman_active": false, "kinetic_energy": "Zn 75%"}, {"frequency_cm-1": 87, "symmetry": "B1g", "relative_intensity": null, "raman_active": false, "kinetic_energy": "In 59%, O 22%, Zn 19%"}, {"frequency_cm-1": 104, "symmetry": "E2g", "relative_intensity": null, "raman_active": true, "kinetic_energy": "Zn 50%, In 41%"}, {"frequency_cm-1": 105, "symmetry": "E1u (⊥ c)", "relative_intensity": 0, "raman_active": false, "kinetic_energy": "Zn 51%, In 41%"}, {"frequency_cm-1": 114, "symmetry": "A2u (∥ c)", "relative_intensity": 9, "raman_active": false, "kinetic_energy": "In 51%, O 43%"}, {"frequency_cm-1": 187, "symmetry": "A1g", "relative_intensity": null, "raman_active": true, "kinetic_energy": "Zn 89%"}, {"frequency_cm-1": 203, "symmetry": "A2u (∥ c)", "relative_intensity": 17, "raman_active": false, "kinetic_energy": "O 49%, In 42%"}, {"frequency_cm-1": 209, "symmetry": "B1g", "relative_intensity": null, "raman_active": false, "kinetic_energy": "Zn 69%, In 16%, O 15%"}, {"frequency_cm-1": 231, "symmetry": "B2u", "relative_intensity": null, "raman_active": false, "kinetic_energy": "Zn 56%, In 40%"}, {"frequency_cm-1": 247, "symmetry": "A2u (∥ c)", "relative_intensity": 2, "raman_active": false, "kinetic_energy": "Zn 47%, In 45%"}, {"frequency_cm-1": 282, "symmetry": "B1g", "relative_intensity": null, "raman_active": false, "kinetic_energy": "O 82%, In 16%"}, {"frequency_cm-1": 307, "symmetry": "E2u", "relative_intensity": null, "raman_active": false, "kinetic_energy": "O 82%", "motion": "stretches In–O"}, {"frequency_cm-1": 307, "symmetry": "E1u (⊥ c)", "relative_intensity": 100, "raman_active": false, "kinetic_energy": "O 81%", "motion": "stretches In–O"}, {"frequency_cm-1": 317, "symmetry": "E1g", "relative_intensity": null, "raman_active": true, "kinetic_energy": "O 92%", "motion": "stretches Zn–O"}, {"frequency_cm-1": 318, "symmetry": "E2g", "relative_intensity": null, "raman_active": true, "kinetic_energy": "O 91%", "motion": "stretches Zn–O"}, {"frequency_cm-1": 338, "symmetry": "E2u", "relative_intensity": null, "raman_active": false, "kinetic_energy": "O 89%", "motion": "stretches Zn–O"}, {"frequency_cm-1": 338, "symmetry": "E1u (⊥ c)", "relative_intensity": 9, "raman_active": false, "kinetic_energy": "O 88%", "motion": "stretches Zn–O"}, {"frequency_cm-1": 346, "symmetry": "E1g", "relative_intensity": null, "raman_active": true, "kinetic_energy": "O 96%", "motion": "stretches In–O and Zn–O"}, {"frequency_cm-1": 346, "symmetry": "E2g", "relative_intensity": null, "raman_active": true, "kinetic_energy": "O 96%", "motion": "stretches Zn–O and In–O"}, {"frequency_cm-1": 434, "symmetry": "A2u (∥ c)", "relative_intensity": 33, "raman_active": false, "kinetic_energy": "O 91%", "motion": "stretches In–O"}, {"frequency_cm-1": 514, "symmetry": "B2u", "relative_intensity": null, "raman_active": false, "kinetic_energy": "O 96%", "motion": "stretches In–O"}, {"frequency_cm-1": 514, "symmetry": "A1g", "relative_intensity": null, "raman_active": true, "kinetic_energy": "O 96%", "motion": "stretches In–O"}, {"frequency_cm-1": 532, "symmetry": "B1g", "relative_intensity": null, "raman_active": false, "kinetic_energy": "O 88%", "motion": "stretches In–O"}, {"frequency_cm-1": 573, "symmetry": "A2u (∥ c)", "relative_intensity": 3, "raman_active": false, "kinetic_energy": "O 92%", "motion": "stretches In–O and Zn–O"}, {"frequency_cm-1": 599, "symmetry": "B2u", "relative_intensity": null, "raman_active": false, "kinetic_energy": "O 88%", "motion": "stretches Zn–O and In–O"}, {"frequency_cm-1": 614, "symmetry": "B1g", "relative_intensity": null, "raman_active": false, "kinetic_energy": "O 93%", "motion": "stretches Zn–O"}, {"frequency_cm-1": 614, "symmetry": "A1g", "relative_intensity": null, "raman_active": true, "kinetic_energy": "O 93%", "motion": "stretches Zn–O"}, {"frequency_cm-1": 697, "symmetry": "E1u (⊥ c)", "relative_intensity": 27, "raman_active": false, "kinetic_energy": "O 89%", "motion": "stretches In–O"}, {"frequency_cm-1": 697, "symmetry": "E2g", "relative_intensity": null, "raman_active": true, "kinetic_energy": "O 89%", "motion": "stretches In–O"}]}, "ground_state": {"method": "r²SCAN", "program": "dft", "energy_above_hull_meV_per_atom": 97, "magnetic_order": "none"}, "notes_on_the_results": {"notes": ["The Born charges, as means over directions and each element's atoms, are 2.21 for Zn, 3.12 for In and −2.13 for O. A line's dipole needn't follow from the mean Born charges, since their principal values run from 2.43 to 3.63 for In.", "The remaining notes are on the crystal's structure and ground state.", "The crystal's relaxation began in space group P6_3mc with 18 atoms in the primitive cell, and ended within 0.03 Å of the higher symmetry of space group P6_3/mmc."]}, "run_times": {"this_property": ["r²SCAN DFPT Γ-point phonons, permittivity and Born charges with their ground state (18 atoms, 162 k-points, further k-points of its own for the field's response): 84 s on 16 vCPUs (AMD EPYC)."]}}